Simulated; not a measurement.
{"formula": "Sc6IrSe2", "space_group": "P-62m", "property": "Mössbauer parameters", "of": {"nucleus": "193Ir"}, "method": {"name": "r²SCAN", "program": "dft", "known_error": "These runs use's own PAW data, which differ from the ground state's."}, "notes": ["Spin–orbit coupling is left out, which can move the gradients at and beside Ir. In our tests it moved some heavy elements' by next to nothing, and Bi's in Bi₂Se₃ by over half."], "values": {"sites": {"Ir": {"isomer_shift_mm_per_s": 2.73, "quadrupole_splitting_mm_per_s": 4.68, "Vzz_1e21_V_per_m2": 30.4, "asymmetry": 0, "Vzz_axis": "along c"}}}, "structure": {"cell": {"a": 7.46, "c": 3.748}, "sites": [["Sc", "3f", 0.397, 0, 0], ["Sc", "3g", 0.7488, 0, 0.5], ["Ir", "1a", 0, 0, 0], ["Se", "2d", "1/3", "2/3", 0.5]], "relaxed_in": "r²SCAN", "starting_structure": "a calculated one from the Open Quantum Materials Database"}, "ground_state": {"method": "r²SCAN", "program": "dft", "energy_above_hull_meV_per_atom": 96, "magnetic_order": "none"}, "notes_on_the_results": {"notes": ["The parameters are for atoms at rest. Velocities are for the γ ray of 73 keV. The splitting has the sign of eQVzz, for the ground level's tabulated quadrupole moment Q of +751 mb (Stone, IAEA, INDC(NDS)-0833, 2021).", "By Löwdin's projections in the DFT code, Ir's d orbitals hold 8.10 electrons, and dxy + dx²−y² − (dxz + dyz)/2 − dz² is +0.02, with z along the axis of Vzz. These counts move charge from anions to cations, so they compare only between sites with like neighbours, and to about 0.03 electron. A positive imbalance makes Vzz more positive, but uneven p orbitals, which aren't counted, often outweigh it.", "The isomer shift is against Ir metal, from the density at the nucleus by a straight line that is fitted to the measured shifts of 7 sites. So few sites make the known error itself unsure, and five of them are complex ions, which we calculated in salts of our own choice."]}, "run_times": {"this_property": ["r²SCAN single point with electric field gradients (9 atoms, 2,662 k-points): 2.8 min on 4 vCPUs (Intel Xeon).", "r²SCAN single point with electric field gradients on a coarser k-mesh as a check (9 atoms, 1,377 k-points): 1.8 min on 4 vCPUs (Intel Xeon).", "r²SCAN single point (9 atoms, 637 k-points): 23 s on 4 vCPUs (AMD EPYC).", "Together these used 20 vCPU-minutes."]}}